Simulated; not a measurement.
{"property": "capture of carriers at a defect's level", "host": "crystalline InGaZnO₄, with Ga and Zn ordered in rows", "formula": "InGaZnO4", "space_group": "P2/m", "defect": "an interstitial F", "symbol": "F_i", "level": "(+1/0)", "series": ["Capture at the levels of F_i in crystalline InGaZnO₄, with Ga and Zn ordered in rows", "Capture at the (+1/0) level of F_i in crystalline InGaZnO₄, with Ga and Zn ordered in rows, alone and with a neighbouring defect", "Capture at the (+1/0) level of interstitials in crystalline InGaZnO₄, with Ga and Zn ordered in rows", "Capture at the (+1/0) level of interstitial F, in several hosts"], "method": "Every value is calculated by DFT, and not measured, in our plane-wave PAW DFT code. Each is under its method's name: the screened hybrid HSE06; DD-r²SCAN, which is r²SCAN with a share of 1/ε∞ = 0.247 of unscreened exact exchange; the middle-range hybrid HISS; or plain r²SCAN, whose gap is too narrow. The cell has 168 sites, on r²SCAN's lattice, with one mean-value k-point and smooth cutoffs centred on 510 eV (HSE06 and HISS) and 570 eV (DD-r²SCAN and r²SCAN). Each charge's start came from a search of many sites, shapes and spins in r²SCAN and HSE06, on an earlier build. HSE06 relaxed those starts. To find two states that a downhill path joins, one charge's structure is then given the other charge and relaxed. Each method relaxed both states at those spins, and followed each along the line through the minima, with closed shells kept unpolarised. Lower electronic states were searched for at both minima's structures, and not at the other points. The points take a looser SCF tolerance than the default, which moved a test's energy by under 0.2 meV. Where the carrier leaves its orbital on the defect, the difference of the two curves is extended as a straight line. Levels have Kumagai and Oba's correction (Phys. Rev. B 89, 195205), and count from that method's own band edges. The ions beyond the cell are added, as a second vibration that a point charge displaces, to the relaxation energies, Huang–Rhys factors, light, barriers and cross-sections. Cross-sections follow Alkauskas, Yan and Van de Walle (Phys. Rev. B 90, 075202), on each method's anharmonic curves. All take HSE06's electron–phonon coupling with the bands within 26 meV of the edge, uncorrected for the cell's charge, and a point charge's Sommerfeld factor at HSE06's harmonic mean mass. That analysis is by our own code. There is no spin–orbit coupling, dispersion term, vibrational entropy or narrowing of the gap by vibrations.", "lab_check": {"result": "This kind missed most of the marks that were set before it was compared with measurements. Only its levels passed. The figures are HSE06's, mostly for Si, Ge and GaN, and no gate oxide or silicon nitride was checked.", "levels": "Passed in HSE06 and DD-r²SCAN, and missed in the other two. 55 of 57 were found, and missed by 0.13 eV on average (10% of the gap), and by up to 0.67. DD-r²SCAN's missed by 0.13, HISS's by 0.18 and r²SCAN's by 0.28. Differences within a host missed by 0.14 eV, which is 90% of their mean size, though those over 0.2 eV had the right sign in 93% of pairs. The only three in oxides (Ga₂O₃ and ZnO) were all about 0.4 eV too shallow (34 to 71% of their depth). HSE06's gaps of GaN and AlN are 8% too narrow, and the other hybrids' 5 to 16% too wide. Oxides' gaps may be further off.", "relaxation_energies": "Missed. 20 were too large by 0.17 eV on average (53% of the measured mean), as an offset and not a factor, and the other hybrids' were larger still. In GaN about 0.07 eV of that comes from how the measured ones are defined. Changes within a host were good to 28%, and those over 0.1 eV had the right sign in 96% of pairs. Ten phonon energies were 37% too low, largely as they leave out the ions beyond the cell.", "light": "Missed. All 16 energies were too low, by 0.45 eV on average (17%; DD-r²SCAN's missed by 12% and HISS's by 11%) and by up to 1.3 in ZnO, though changes over 0.2 eV within a host all had the right sign. Ten widths in GaN were within 11% on average, but their order was unreliable.", "cross_sections": "Missed badly. 30 of 44 got a value. The 16 that release under three times their relaxation energy were off by a median factor of 10, and by up to 10⁵. The other 14 were off by a median factor of about 6,000, and by up to 10¹⁰ or more, nearly all too low, as were all 7 at attractive centres.", "barriers": "Missed. The cross-sections' own had a value for only 11, which missed by 0.02 eV on average, or as much as their size. Of the 16 classical barriers on the curves, 8 were under 0.1 eV, and the rest were 0.12 to 2.3 eV. So a high barrier or a small cross-section here doesn't show that the real capture is slow."}, "known_error": "A random sample, of 69 levels of 25 defects, was repeated in HSE06 in a cell about twice as large, at one k-point. In gaps over 2 eV the levels moved by 0.3% of the gap on average, the relaxation energies by 1.5% of their mean and the barriers by 5% of theirs. In narrower gaps those were 1.3%, 7% and 27%, the last mostly in a few cases. Cross-sections typically moved under twofold, but at worst by over 10⁵ (in Ge). By the later, fuller set of those repeats, about one in nine distances between the minima, and one in seven Huang–Rhys factors, moved by 10% or more. Searching 26 crossings in all coordinates changed their barriers by about 20% of their mean, and lowered 5 by over 0.1 eV. In a small cell, VASP's HSE06 repeated 172 sums of the two relaxation energies to 0.3% of their mean in the wider gaps, and to 0.5% in the narrower. In one more it ended in another electronic state, and was 55% higher. A barrier that rests on an extended curve is rough. Searching 61 defects again, with three times the random moves, found a lower state at 7 of their 183 stable charges (4%).", "definitions": "Q is the mass-weighted distance along the straight line from the higher charge's minimum (x = 0) to the lower's (x = 1). A charge's relaxation energy is its energy at the other's structure above its own minimum. Its phonon energy is from the cell's curvature along Q about that minimum, and its Huang–Rhys factor counts the phonons in its relaxation. A barrier on the curves is the least classical energy at which the two states meet, with the carrier at its band's edge. Tunnelling or a crossing off the line can make a real activation energy far lower, and a repulsive centre's field adds to it. Marcus's is (released − λ)²/4λ, for the mean relaxation energy λ, where the two are within twofold. A capture is inverted if it releases more than the final charge's relaxation energy. Light's energies are vertical ones, between the level and that band's edge. They're given where they lie in the gap and both charges keep the carrier on the defect, and don't show that it glows. A width is at half height, for a Gaussian. It takes one vibration along the line for all those in the cell, and so is narrower than they would give wherever soft and stiff ones both take part. A cross-section is for direct capture by many phonons alone, into one final structure, and is the coefficient over √(3kT/m), with the density-of-states mass. It leaves out capture through excited or hydrogen-like states, other vibrations, Auger capture and light, so a real one can be far larger. The carrier is taken to be in its band, though many oxides trap holes by themselves. A host's atom between the sites, with an empty site beside it, has sometimes just swung aside by about 1 Å, with its bonds whole. A small v is a vacancy.", "notes_with_values_in_HSE06_unless_they_name_another_method": ["Some of these results are doubtful; see the notes after them."], "band_gap_eV": {"HSE06": 3.02, "DD-r²SCAN": 4.08, "HISS": 4.04, "r²SCAN": 1.79}, "level_above_valence_band_eV": {"HSE06": 0.47, "DD-r²SCAN": 1.04, "HISS": 0.9, "r²SCAN": -0.18}, "distance_between_the_minima_u½Å": {"HSE06": 3.82, "DD-r²SCAN": 4.73, "HISS": 4.94, "r²SCAN": 4.12}, "longest_move_of_an_atom_Å": {"HSE06": 0.26, "DD-r²SCAN": 0.47, "HISS": 0.57, "r²SCAN": 0.42}, "part_of_each_relaxation_energy_from_ions_beyond_the_cell_eV": 0.26, "states": [{"charge": 1, "net_spin_μB": 2, "structure_in_HSE06": "One F lies between the sites, with 2 Zn at 1.93 to 2.02 Å, 1 Ga at 1.95 Å and 3 O at 2.30 to 2.40 Å.", "relaxation_is_a_rough_one_from_an_extended_curve_in": "HSE06, DD-r²SCAN and HISS", "relaxation_energy_eV": {"HSE06": 1.07, "DD-r²SCAN": 1.27, "HISS": 1.37}, "phonon_energy_meV": {"HSE06": 23, "DD-r²SCAN": 23, "HISS": 24}, "Huang_Rhys_factor": {"HSE06": 39.0, "DD-r²SCAN": 48.0, "HISS": 50.0}}, {"charge": 0, "net_spin_μB": 1, "structure_in_HSE06": "One F lies between the sites, with 1 Ga at 1.86 Å, 2 Zn at 1.95 to 2.13 Å and 3 O at 2.25 to 2.39 Å.", "relaxation_energy_eV": {"HSE06": 1.44, "DD-r²SCAN": 1.47, "HISS": 1.52, "r²SCAN": 0.41}, "phonon_energy_meV": {"HSE06": 28, "DD-r²SCAN": 24, "HISS": 24}, "Huang_Rhys_factor": {"HSE06": 45.0, "DD-r²SCAN": 55.0, "HISS": 57.0}}], "electron_capture": {"reaction": "F_i(+1) + e⁻ → F_i(0)", "centre": "attractive", "energy_released_eV": {"HSE06": 2.55, "DD-r²SCAN": 3.04, "HISS": 3.14, "r²SCAN": 1.97}, "barrier_rests_on_an_extended_curve_in": "HSE06, DD-r²SCAN and HISS", "Marcus's_barrier_eV": {"HSE06": 0.33, "DD-r²SCAN": 0.51, "HISS": 0.5}, "emitted_light_eV": {"HSE06": 1.11, "DD-r²SCAN": 1.57, "HISS": 1.63, "r²SCAN": 1.56}, "its_width_at_0_K_eV": {"DD-r²SCAN": 0.47, "HISS": 0.47}, "doubts_on_the_cross_section": "The coupling was taken at a minimum beyond the stretch over which the curves follow one orbital, so it may be another orbital's. An attractive centre often captures much faster through its hydrogen-like states.", "direct_multiphonon_cross_section_at_300_K_cm²": {"HSE06": 4.7e-18}, "in_HSE06": {"coupling_eV_per_u½Å": 0.0099, "coupling_taken_at": "F_i(+1)", "Sommerfeld_factor_at_300_K": 6.9, "coefficient_at_300_K_cm³_per_s": 1.1e-10, "cross_section_cm²": {"150 K": 9e-19, "450 K": 1.3e-17}, "its_activation_energy_near_300_K_eV": 0.07}}, "hole_capture": {"reaction": "F_i(0) + h⁺ → F_i(+1)", "centre": "neutral", "energy_released_eV": {"HSE06": 0.47, "DD-r²SCAN": 1.04, "HISS": 0.9, "r²SCAN": -0.18}, "barrier_rests_on_an_extended_curve_in": "DD-r²SCAN and HISS", "barrier_on_the_curves_eV": {"DD-r²SCAN": 0.01, "HISS": 0.05}, "Marcus's_barrier_eV": {"HSE06": 0.12, "DD-r²SCAN": 0.02, "HISS": 0.05}, "absorbed_light_that_frees_the_carrier_eV": {"HSE06": 1.91, "DD-r²SCAN": 2.51, "HISS": 2.42, "r²SCAN": 0.23}, "doubts_on_the_cross_section": "The coupling was taken at a minimum beyond the stretch over which the curves follow one orbital, so it may be another orbital's.", "direct_multiphonon_cross_section_at_300_K_cm²": {"HSE06": 3.7e-17}, "in_HSE06": {"coupling_eV_per_u½Å": 0.0068, "coupling_taken_at": "F_i(+1)", "Sommerfeld_factor_at_300_K": 1.0, "coefficient_at_300_K_cm³_per_s": 3e-10, "cross_section_cm²": {"150 K": 7.1e-18, "450 K": 7.8e-17}, "its_activation_energy_near_300_K_eV": 0.06}}, "agreement_between_methods": {"the_level_lies": {"in the gap's lower half": "HSE06, DD-r²SCAN and HISS", "outside the gap": "r²SCAN"}, "the_lower_barrier_on_the_curves_is": {"the hole's": "HSE06, DD-r²SCAN and HISS"}, "the_electron's_capture_is": {"inverted": "HSE06, DD-r²SCAN and HISS"}, "the_hole's_capture_is": {"not inverted": "HSE06, DD-r²SCAN and HISS"}, "range_of_λ_among_the_hybrids_as_percent_of_its_mean": 14}, "atoms_in_HSE06": {"orbital_that_takes_the_carrier": "By Löwdin's projections at x = 0.5 and one k-point, which can make like atoms differ, it has 45% on O7 (mostly p) and 34% on O3 (mostly p), and 8% on the half of the atoms that is furthest from the defect.", "bonds_and_near_distances_that_change_most_Å_from_+1_to_0": ["Zn2–O3 2.352 → 2.050", "O3–O7 2.27 → 2.56", "Ga2–O7 2.520 → 2.276", "Ga1–O1 2.195 → 2.353", "Zn1–O3 2.159 → 2.012", "Zn3–O1 2.210 → 2.100", "Zn2–F1 2.023 → 2.126"], "columns": "atom | place at x = 0, in Å from the defect's middle | move to x = 1, in Å | moments at x = 0 and 1, in μB | Bader charges likewise", "nearest_atoms": ["F1 | 0.00 0.00 0.00 | -0.10 -0.17 -0.17 | 0.04 0.04 | -0.78 -0.78", "Zn1 | 1.74 -0.82 -0.01 | 0.01 0.06 -0.02 | 0.01 0.00 | 1.40 1.40", "Ga1 | -1.78 -0.78 0.06 | -0.08 0.02 -0.01 | 0.01 0.00 | 2.05 2.04", "Zn2 | -0.19 2.01 -0.02 | 0.09 -0.06 -0.01 | 0.01 0.00 | 1.41 1.40", "O1 | -0.20 -2.25 0.41 | 0.04 -0.06 0.11 | 0.61 0.62 | -0.94 -0.94", "O2 | -2.02 1.12 0.25 | 0.02 0.02 0.01 | 0.00 0.00 | -1.34 -1.34", "O3 | 1.97 1.26 0.54 | -0.20 -0.05 -0.16 | 0.41 0.00 | -1.09 -1.33", "O4 | 1.57 -0.89 -2.00 | 0.00 -0.02 -0.03 | 0.01 0.00 | -1.30 -1.30", "O5 | -1.73 -0.91 -1.88 | -0.07 -0.01 -0.03 | 0.01 0.00 | -1.32 -1.32", "Zn3 | -0.08 -1.80 2.56 | 0.01 0.02 -0.03 | 0.01 0.01 | 1.37 1.38", "Ga2 | 3.41 2.12 -0.17 | -0.09 -0.04 0.17 | 0.00 0.00 | 1.97 1.98", "O6 | -0.15 -3.75 2.21 | 0.00 -0.03 0.06 | 0.27 0.27 | -1.18 -1.19", "O7 | 3.16 1.96 2.33 | 0.11 0.07 -0.06 | 0.49 0.00 | -1.03 -1.34"]}, "curves_in_HSE06": {"columns": "x | Q in u½Å | the cell's energy in eV above its own minimum, of F_i(+1) | of F_i(0). Brackets mark a point that the curve leaves out, as one charge's electrons are changing their state there or before it, and a dash one that wasn't obtained.", "points": ["-1.57 | -5.98 | (2.482) | –", "-1.17 | -4.46 | 1.411 | –", "-0.78 | -2.98 | 0.612 | –", "-0.39 | -1.51 | 0.151 | (1.261)", "0.00 | 0.00 | 0.000 | (1.181)", "0.25 | 0.96 | 0.057 | 0.719", "0.50 | 1.91 | 0.221 | 0.328", "0.75 | 2.87 | 0.464 | 0.084", "1.00 | 3.82 | (0.594) | 0.000", "1.32 | 5.06 | (0.751) | 0.154", "1.63 | 6.24 | (1.208) | 0.620", "1.93 | 7.39 | (1.996) | 1.425", "2.23 | 8.53 | – | 2.632"]}, "host_crystal": {"primitive_cell_Å": ["6.6346 0.0248 0.0275", "-1.6479 2.8543 0.0000", "1.6985 0.9806 8.6074"], "supercell_matrix": [[-2, -3, 1], [0, 3, -1], [-1, -3, -1]], "nearest_image_Å": 13.2, "means_over_directions_in_r²SCAN": {"optical_permittivity": 4.05, "static_permittivity": 11.9, "mean_longitudinal_optical_phonon_meV": 70}, "masses_of_one_band_and_valley_in_HSE06": {"electron": {"density_of_states": 0.25, "harmonic_mean": 0.25}, "hole": {"density_of_states": 2.1, "harmonic_mean": 1.7}}}, "notes_on_the_results": {"notes_with_values_in_HSE06_unless_they_name_another_method": ["The search for starts, in HSE06 or r²SCAN, met a state well under its own lowest F_i(+1), at this charge or another, in which the host had rearranged further or another defect had formed. That state wasn't taken as a start.", "This F_i(0) lies 0.02 eV above the lowest that was found at that charge. The level between the two charges' lowest states is at 0.44 eV from the valence band's edge.", "In HSE06 the carrier changes its orbital on the defect between the minima. The curves keep to one orbital, so barriers beyond that change are less sure.", "In DD-r²SCAN, HISS and r²SCAN an atom ended over 0.25 Å from its start, so the values are for another structure than HSE06's.", "In r²SCAN the level lies outside the gap, so one of the two charges would give up its carrier to a band.", "In r²SCAN the two states didn't keep one localised orbital and their own minima along the line, so there are no curves."]}, "run_times": ["HSE06 relaxation and search for lower electronic states in our DFT code, 3 runs (169 atoms): 26 to 39 s each on one H200.", "HSE06 in our DFT code: both charges' relaxations, the points of both curves, and the searches for lower electronic states (169 atoms): 299 s on one H200.", "HSE06 relaxation of the perfect supercell, and band edges in the primitive cell, in our DFT code (168 atoms): 20 s on one H200.", "HSE06 electron–phonon couplings with the band edges in our DFT code (169 atoms): 102 s on one H200.", "DD-r²SCAN in our DFT code: both charges' relaxations, the points of both curves, and the searches for lower electronic states (169 atoms): 450 s on one H200.", "DD-r²SCAN relaxation of the perfect supercell, and band edges in the primitive cell, in our DFT code (168 atoms): 20 s on one H200.", "HISS in our DFT code: both charges' relaxations, the points of both curves, and the searches for lower electronic states (169 atoms): 455 s on one H200.", "HISS relaxation of the perfect supercell, and band edges in the primitive cell, in our DFT code (168 atoms): 41 s on one H200.", "r²SCAN in our DFT code: both charges' relaxations, the points of both curves, and the searches for lower electronic states (169 atoms): 1,400 s on 32 vCPUs (AMD EPYC).", "r²SCAN relaxation of the perfect supercell, and band edges in the primitive cell, in our DFT code (168 atoms): 36 s on 32 vCPUs (AMD EPYC)."]}